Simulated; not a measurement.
{"material": "amorphous Hf₀.₈Mg₀.₂O₁.₃₁N₀.₃₃ on GaN", "family": "amorphous insulators on GaN and silicon carbide", "design": {"channel": "GaN", "host": "Hf", "guest": "Mg", "share": 0.2, "nitrogen": 0.2}, "what": "one periodic stack of amorphous Hf₀.₈Mg₀.₂O₁.₃₁N₀.₃₃ and GaN(0001), with two interfaces", "formula": "Ga120Hf35Mg9H18N136O64", "method": "Quenched from the melt with the learned potential PET-MAD, and partly relaxed in r²SCAN with the channel's inner planes held. The barriers use this stack's line-up, HSE06 edges for the channel, and dielectric-dependent PBE0 edges for the vibrating glass. The channel is two mirrored halves, whose backs are capped with hydrogen and face each other across a gap.", "check_against_measurements": {"summary": "Barriers for holes were compared with 18 photoemission values from three groups, mostly of simple oxides on GaN. A change of insulator within one group's values was 0.63 eV off, against 1.03 eV for predicting no change, but among the metal oxides alone it was hardly better than predicting no change. Barriers for electrons failed the same check (1.6 eV off, no better than no change), and oxynitrides, the interface's own dipole and the other properties are unchecked.", "properties": {"barrier for holes": {"bar": "missed, with an error in a change of 0.63 eV, where 0.5 was allowed and predicting no change gives 1.03", "least_change_taken_as_resolved": "0.65 eV"}}, "failed": {"barrier for electrons": "an error in a change of 1.63 eV, against a bar of 0.50 and 1.60 for predicting no change"}}, "known_limit": "Against 12 measured cases on GaN and SiC, ten of this method's conduction edges were within about 0.8 eV, as often high as low. MgO's was about 3 eV too low, and that of an oxide of Al and Ti 1.5 eV too high. So a change in the barrier for electrons between insulators was no better than predicting none.", "caveats": ["By our own rule, a cell is partly crystallised if its cations' strongest Bragg peak is over half a perfect crystal's. Glassy ones have 0.15 to 0.4 of it, and some lie between.", "The hybrid's gaps of these glasses can miss those of real films by about 2 eV either way. Silica's is 9.9 eV against a measured 8.9 (Afanas'ev and Stesmans, 2000), and MgO's barriers on GaN are 2.3 eV for holes and 0.1 for electrons, against a measured 1.2 and 2.8 (Supardan and colleagues, 2019)."], "against_photoemission": "This very pair wasn't compared. In the check's HfO₂ on GaN, the barrier for holes is 0.31 eV above the median of 2 series of measurements (whose values span 1.3 eV). Nitrogen moves the valence edge, and this design may miss by another amount.", "quench_ps": 13.8, "partly_crystallised": false, "strongest_bragg_peak_of_the_cations": 0.42, "barriers_ev": {"electrons": 1.25, "holes": 0.419}, "r2scan_gap_at_one_k_point_ev": 2.071, "largest_force_left_ev_angstrom": 0.097, "structure_from_learned_potential": {"lattice_angstrom": [[9.567, 5.524, 0.0], [-9.567, 5.524, 0.0], [0.0, 0.0, 47.035]], "sites_fractional": [["Ga", 0.9984, 0.5014, 0.5939], ["Ga", 0.1674, 0.8349, 0.5958], ["Ga", 0.9989, 0.9983, 0.5969], ["Ga", 0.1638, 0.3289, 0.5974], ["Ga", 0.3371, 0.6668, 0.5953], ["Ga", 0.3313, 0.1637, 0.5955], ["Ga", 0.5008, 0.497, 0.5951], ["Ga", 0.6661, 0.8342, 0.5971], ["Ga", 0.4996, 0.9961, 0.5941], ["Ga", 0.6685, 0.3303, 0.5969], ["Ga", 0.8313, 0.6675, 0.5979], ["Ga", 0.8362, 0.1729, 0.5997], ["N", 0.1692, 0.669, 0.5828], ["N", 0.3319, 0.998, 0.5817], ["N", 0.1642, 0.1619, 0.5827], ["N", 0.3331, 0.4969, 0.5828], ["N", 0.5022, 0.8305, 0.5815], ["N", 0.5001, 0.3299, 0.5829], ["N", 0.6663, 0.6676, 0.5833], ["N", 0.834, 0.0034, 0.5849], ["N", 0.6702, 0.1661, 0.5828], ["N", 0.8299, 0.5018, 0.5827], ["N", 0.9977, 0.8314, 0.5837], ["N", 0.9998, 0.334, 0.5828], ["Ga", 0.1674, 0.6674, 0.541], ["Ga", 0.333, 0.9997, 0.5407], ["Ga", 0.1663, 0.1661, 0.5413], ["Ga", 0.3329, 0.4991, 0.5413], ["Ga", 0.5006, 0.8327, 0.5406], ["Ga", 0.5002, 0.3326, 0.5413], ["Ga", 0.6669, 0.6672, 0.5415], ["Ga", 0.8334, 0.0013, 0.5422], ["Ga", 0.6683, 0.1672, 0.5415], ["Ga", 0.8322, 0.5004, 0.5413], ["Ga", 0.9994, 0.833, 0.5416], ["Ga", 0.9997, 0.3325, 0.5415], ["N", 0.0, 0.5, 0.5277], ["N", 0.1667, 0.8333, 0.5277], ["N", 0.0, 0.0, 0.5277], ["N", 0.1667, 0.3333, 0.5277], ["N", 0.3333, 0.6667, 0.5277], ["N", 0.3333, 0.1667, 0.5277], ["N", 0.5, 0.5, 0.5277], ["N", 0.6667, 0.8333, 0.5277], ["N", 0.5, 0.0, 0.5277], ["N", 0.6667, 0.3333, 0.5277], ["N", 0.8333, 0.6667, 0.5277], ["N", 0.8333, 0.1667, 0.5277], ["Ga", 0.0, 0.5, 0.4861], ["Ga", 0.1667, 0.8333, 0.4861], ["Ga", 0.0, 0.0, 0.4861], ["Ga", 0.1667, 0.3333, 0.4861], ["Ga", 0.3333, 0.6667, 0.4861], ["Ga", 0.3333, 0.1667, 0.4861], ["Ga", 0.5, 0.5, 0.4861], ["Ga", 0.6667, 0.8333, 0.4861], ["Ga", 0.5, 0.0, 0.4861], ["Ga", 0.6667, 0.3333, 0.4861], ["Ga", 0.8333, 0.6667, 0.4861], ["Ga", 0.8333, 0.1667, 0.4861], ["N", 0.1667, 0.6667, 0.4725], ["N", 0.3333, 1.0, 0.4725], ["N", 0.1667, 0.1667, 0.4725], ["N", 0.3333, 0.5, 0.4725], ["N", 0.5, 0.8333, 0.4725], ["N", 0.5, 0.3333, 0.4725], ["N", 0.6667, 0.6667, 0.4725], ["N", 0.8333, 1.0, 0.4725], ["N", 0.6667, 0.1667, 0.4725], ["N", 0.8333, 0.5, 0.4725], ["N", 0.0, 0.8333, 0.4725], ["N", 1.0, 0.3333, 0.4725], ["Ga", 0.1667, 0.6667, 0.4309], ["Ga", 0.3333, 1.0, 0.4309], ["Ga", 0.1667, 0.1667, 0.4309], ["Ga", 0.3333, 0.5, 0.4309], ["Ga", 0.5, 0.8333, 0.4309], ["Ga", 0.5, 0.3333, 0.4309], ["Ga", 0.6667, 0.6667, 0.4309], ["Ga", 0.8333, 1.0, 0.4309], ["Ga", 0.6667, 0.1667, 0.4309], ["Ga", 0.8333, 0.5, 0.4309], ["Ga", 0.0, 0.8333, 0.4309], ["Ga", 1.0, 0.3333, 0.4309], ["N", 0.0, 0.5, 0.4173], ["N", 0.1667, 0.8333, 0.4173], ["N", 0.0, 0.0, 0.4173], ["N", 0.1667, 0.3333, 0.4173], ["N", 0.3333, 0.6667, 0.4173], ["N", 0.3333, 0.1667, 0.4173], ["N", 0.5, 0.5, 0.4173], ["N", 0.6667, 0.8333, 0.4173], ["N", 0.5, 0.0, 0.4173], ["N", 0.6667, 0.3333, 0.4173], ["N", 0.8333, 0.6667, 0.4173], ["N", 0.8333, 0.1667, 0.4173], ["Ga", 0.0, 0.5, 0.3757], ["Ga", 0.1667, 0.8333, 0.3757], ["Ga", 0.0, 0.0, 0.3757], ["Ga", 0.1667, 0.3333, 0.3757], ["Ga", 0.3333, 0.6667, 0.3757], ["Ga", 0.3333, 0.1667, 0.3757], ["Ga", 0.5, 0.5, 0.3757], ["Ga", 0.6667, 0.8333, 0.3757], ["Ga", 0.5, 0.0, 0.3757], ["Ga", 0.6667, 0.3333, 0.3757], ["Ga", 0.8333, 0.6667, 0.3757], ["Ga", 0.8333, 0.1667, 0.3757], ["N", 0.1667, 0.6667, 0.362], ["N", 0.3333, 1.0, 0.362], ["N", 0.1667, 0.1667, 0.362], ["N", 0.3333, 0.5, 0.362], ["N", 0.5, 0.8333, 0.362], ["N", 0.5, 0.3333, 0.362], ["N", 0.6667, 0.6667, 0.362], ["N", 0.8333, 1.0, 0.362], ["N", 0.6667, 0.1667, 0.362], ["N", 0.8333, 0.5, 0.362], ["N", 0.0, 0.8333, 0.362], ["N", 1.0, 0.3333, 0.362], ["H", 0.3333, 1.0, 0.3404], ["H", 0.1667, 0.1667, 0.3404], ["H", 0.3333, 0.5, 0.3404], ["H", 0.5, 0.8333, 0.3404], ["H", 0.6667, 0.6667, 0.3404], ["H", 0.6667, 0.1667, 0.3404], ["H", 0.8333, 0.5, 0.3404], ["H", 0.0, 0.8333, 0.3404], ["H", 1.0, 0.3333, 0.3404], ["Ga", 0.0016, 0.5028, 1.0], ["Ga", 0.1679, 0.836, 0.001], ["Ga", 0.9988, 0.0021, 0.0005], ["Ga", 0.1711, 0.3376, 0.0012], ["Ga", 0.3368, 0.671, 0.0012], ["Ga", 0.3363, 0.168, 0.0007], ["Ga", 0.5018, 0.5, 0.9998], ["Ga", 0.6676, 0.837, 0.9982], ["Ga", 0.5021, 0.0014, 0.9997], ["Ga", 0.6682, 0.3345, 0.999], ["Ga", 0.8337, 0.6685, 0.0002], ["Ga", 0.8354, 0.169, 0.9991], ["N", 0.1659, 0.6681, 0.0141], ["N", 0.334, 0.0017, 0.014], ["N", 0.1692, 0.1687, 0.0137], ["N", 0.3374, 0.502, 0.0143], ["N", 0.5037, 0.8368, 0.0139], ["N", 0.503, 0.3343, 0.0133], ["N", 0.6669, 0.6687, 0.0125], ["N", 0.8335, 0.0032, 0.0137], ["N", 0.6708, 0.1711, 0.0132], ["N", 0.8336, 0.5009, 0.013], ["N", 0.9998, 0.8349, 0.0137], ["N", 0.0022, 0.3363, 0.0129], ["Ga", 0.1665, 0.6667, 0.0554], ["Ga", 0.3338, 0.0002, 0.0553], ["Ga", 0.1671, 0.1667, 0.0553], ["Ga", 0.3342, 0.5003, 0.0555], ["Ga", 0.5012, 0.8342, 0.0551], ["Ga", 0.5007, 0.3336, 0.0551], ["Ga", 0.6666, 0.6674, 0.0547], ["Ga", 0.8329, 0.0003, 0.055], ["Ga", 0.6674, 0.1673, 0.0548], ["Ga", 0.8332, 0.4999, 0.055], ["Ga", 0.0001, 0.8336, 0.0553], ["Ga", 0.9998, 0.3334, 0.055], ["N", 0.0, 0.5, 0.0688], ["N", 0.1667, 0.8333, 0.0688], ["N", 0.0, 0.0, 0.0688], ["N", 0.1667, 0.3333, 0.0688], ["N", 0.3333, 0.6667, 0.0688], ["N", 0.3333, 0.1667, 0.0688], ["N", 0.5, 0.5, 0.0688], ["N", 0.6667, 0.8333, 0.0688], ["N", 0.5, 0.0, 0.0688], ["N", 0.6667, 0.3333, 0.0688], ["N", 0.8333, 0.6667, 0.0688], ["N", 0.8333, 0.1667, 0.0688], ["Ga", 0.0, 0.5, 0.1104], ["Ga", 0.1667, 0.8333, 0.1104], ["Ga", 0.0, 0.0, 0.1104], ["Ga", 0.1667, 0.3333, 0.1104], ["Ga", 0.3333, 0.6667, 0.1104], ["Ga", 0.3333, 0.1667, 0.1104], ["Ga", 0.5, 0.5, 0.1104], ["Ga", 0.6667, 0.8333, 0.1104], ["Ga", 0.5, 0.0, 0.1104], ["Ga", 0.6667, 0.3333, 0.1104], ["Ga", 0.8333, 0.6667, 0.1104], ["Ga", 0.8333, 0.1667, 0.1104], ["N", 0.1667, 0.6667, 0.124], ["N", 0.3333, 1.0, 0.124], ["N", 0.1667, 0.1667, 0.124], ["N", 0.3333, 0.5, 0.124], ["N", 0.5, 0.8333, 0.124], ["N", 0.5, 0.3333, 0.124], ["N", 0.6667, 0.6667, 0.124], ["N", 0.8333, 1.0, 0.124], ["N", 0.6667, 0.1667, 0.124], ["N", 0.8333, 0.5, 0.124], ["N", 0.0, 0.8333, 0.124], ["N", 1.0, 0.3333, 0.124], ["Ga", 0.1667, 0.6667, 0.1657], ["Ga", 0.3333, 1.0, 0.1657], ["Ga", 0.1667, 0.1667, 0.1657], ["Ga", 0.3333, 0.5, 0.1657], ["Ga", 0.5, 0.8333, 0.1657], ["Ga", 0.5, 0.3333, 0.1657], ["Ga", 0.6667, 0.6667, 0.1657], ["Ga", 0.8333, 1.0, 0.1657], ["Ga", 0.6667, 0.1667, 0.1657], ["Ga", 0.8333, 0.5, 0.1657], ["Ga", 0.0, 0.8333, 0.1657], ["Ga", 1.0, 0.3333, 0.1657], ["N", 0.0, 0.5, 0.1793], ["N", 0.1667, 0.8333, 0.1793], ["N", 0.0, 0.0, 0.1793], ["N", 0.1667, 0.3333, 0.1793], ["N", 0.3333, 0.6667, 0.1793], ["N", 0.3333, 0.1667, 0.1793], ["N", 0.5, 0.5, 0.1793], ["N", 0.6667, 0.8333, 0.1793], ["N", 0.5, 0.0, 0.1793], ["N", 0.6667, 0.3333, 0.1793], ["N", 0.8333, 0.6667, 0.1793], ["N", 0.8333, 0.1667, 0.1793], ["Ga", 0.0, 0.5, 0.2209], ["Ga", 0.1667, 0.8333, 0.2209], ["Ga", 0.0, 0.0, 0.2209], ["Ga", 0.1667, 0.3333, 0.2209], ["Ga", 0.3333, 0.6667, 0.2209], ["Ga", 0.3333, 0.1667, 0.2209], ["Ga", 0.5, 0.5, 0.2209], ["Ga", 0.6667, 0.8333, 0.2209], ["Ga", 0.5, 0.0, 0.2209], ["Ga", 0.6667, 0.3333, 0.2209], ["Ga", 0.8333, 0.6667, 0.2209], ["Ga", 0.8333, 0.1667, 0.2209], ["N", 0.1667, 0.6667, 0.2345], ["N", 0.3333, 1.0, 0.2345], ["N", 0.1667, 0.1667, 0.2345], ["N", 0.3333, 0.5, 0.2345], ["N", 0.5, 0.8333, 0.2345], ["N", 0.5, 0.3333, 0.2345], ["N", 0.6667, 0.6667, 0.2345], ["N", 0.8333, 1.0, 0.2345], ["N", 0.6667, 0.1667, 0.2345], ["N", 0.8333, 0.5, 0.2345], ["N", 0.0, 0.8333, 0.2345], ["N", 1.0, 0.3333, 0.2345], ["H", 0.3333, 1.0, 0.2562], ["H", 0.1667, 0.1667, 0.2562], ["H", 0.3333, 0.5, 0.2562], ["H", 0.5, 0.8333, 0.2562], ["H", 0.6667, 0.6667, 0.2562], ["H", 0.6667, 0.1667, 0.2562], ["H", 0.8333, 0.5, 0.2562], ["H", 0.0, 0.8333, 0.2562], ["H", 1.0, 0.3333, 0.2562], ["Hf", 0.7999, 0.8268, 0.6668], ["N", 0.9704, 0.8468, 0.7519], ["O", 0.8511, 0.3612, 0.9094], ["O", 0.047, 0.6623, 0.7278], ["Hf", 0.504, 0.8502, 0.661], ["O", 0.6386, 0.8229, 0.7854], ["O", 0.9825, 0.8509, 0.6905], ["O", 0.6762, 0.033, 0.9104], ["O", 0.5071, 0.1717, 0.7314], ["O", 0.8035, 0.5159, 0.8548], ["Mg", 0.3447, 0.0032, 0.9412], ["Hf", 0.9066, 0.3778, 0.6639], ["N", 0.8622, 0.8763, 0.9073], ["N", 0.1876, 0.5135, 0.9125], ["Hf", 0.8433, 0.5178, 0.9319], ["O", 0.8381, 0.1791, 0.9587], ["Hf", 0.1886, 0.6097, 0.719], ["O", 0.8874, 0.0256, 0.6861], ["Hf", 0.3278, 0.4813, 0.6526], ["O", 0.5038, 0.0253, 0.9621], ["O", 0.6666, 0.8385, 0.6376], ["O", 0.6493, 0.1716, 0.8591], ["O", 0.452, 0.9577, 0.7948], ["Hf", 0.6888, 0.3258, 0.716], ["O", 0.1803, 0.1977, 0.742], ["Hf", 0.1613, 0.1642, 0.9395], ["O", 0.0247, 0.1465, 0.8564], ["O", 0.1471, 0.7687, 0.8025], ["O", 0.4998, 0.1596, 0.9138], ["O", 0.6714, 0.3457, 0.9578], ["Hf", 0.5368, 0.6036, 0.7209], ["O", 0.5367, 0.3274, 0.6881], ["Hf", 0.0704, 0.3089, 0.8317], ["O", 0.6334, 0.8251, 0.6932], ["Mg", 0.001, 0.3426, 0.9367], ["Hf", 0.7396, 0.0344, 0.7123], ["O", 0.1783, 0.3385, 0.9609], ["O", 0.343, 0.0522, 0.6844], ["N", 0.3207, 0.8233, 0.9073], ["Hf", 0.3466, 0.2041, 0.7169], ["O", 0.8023, 0.6731, 0.6381], ["N", 0.6712, 0.3255, 0.6375], ["O", 0.5416, 0.5891, 0.8224], ["Hf", 0.8157, 0.0022, 0.9339], ["O", 0.8114, 0.2452, 0.7037], ["O", 0.9946, 0.5247, 0.6329], ["Hf", 0.2544, 0.3929, 0.756], ["O", 0.6659, 0.5003, 0.9123], ["O", 0.3797, 0.7005, 0.8083], ["N", 0.4933, 0.9818, 0.6332], ["Hf", 0.6667, 0.4853, 0.6582], ["O", 0.0244, 0.1933, 0.9157], ["Hf", 0.1615, 0.9903, 0.6608], ["O", 0.4898, 0.4767, 0.9599], ["O", 0.8254, 0.9132, 0.8217], ["Hf", 0.9831, 0.8389, 0.9366], ["O", 0.1698, 0.9955, 0.9147], ["Hf", 0.1802, 0.6751, 0.9381], ["Mg", 0.3508, 0.5203, 0.8201], ["Hf", 0.6067, 0.7915, 0.8297], ["O", 0.4355, 0.403, 0.7373], ["O", 0.2077, 0.3678, 0.7974], ["O", 0.1676, 0.1381, 0.6888], ["O", 0.8478, 0.6674, 0.9603], ["Hf", 0.8141, 0.3511, 0.8665], ["O", 0.3836, 0.5117, 0.6923], ["Hf", 0.5209, 0.0144, 0.8837], ["O", 0.709, 0.7446, 0.8616], ["O", 0.1192, 0.4312, 0.7404], ["N", 0.1012, 0.5001, 0.681], ["O", 0.7075, 0.6405, 0.6918], ["Hf", 0.1795, 0.6715, 0.655], ["O", 0.3391, 0.1748, 0.9597], ["Hf", 0.0243, 0.0135, 0.724], ["O", 0.994, 0.9836, 0.6382], ["Mg", 0.6987, 0.5882, 0.838], ["O", 0.5714, 0.0394, 0.6858], ["O", 0.297, 0.7952, 0.7468], ["O", 0.1522, 0.8294, 0.6368], ["Mg", 0.6687, 0.686, 0.9023], ["O", 0.8652, 0.0256, 0.7414], ["O", 0.841, 0.6685, 0.806], ["Hf", 0.9115, 0.9241, 0.8622], ["N", 0.9979, 0.007, 0.9603], ["Hf", 0.9936, 0.6562, 0.8314], ["O", 0.4719, 0.6382, 0.9049], ["O", 0.2416, 0.002, 0.7329], ["Hf", 0.3972, 0.9553, 0.7174], ["N", 0.171, 0.3159, 0.6364], ["O", 0.9954, 0.5042, 0.959], ["O", 0.1767, 0.6949, 0.8563], ["Hf", 0.3512, 0.5247, 0.9391], ["N", 0.012, 0.6891, 0.9129], ["Mg", 0.1722, 0.3303, 0.8897], ["O", 0.6886, 0.8557, 0.9596], ["N", 0.3196, 0.782, 0.6882], ["Hf", 0.505, 0.1409, 0.6547], ["Hf", 0.5034, 0.3327, 0.9317], ["O", 0.396, 0.6203, 0.7464], ["O", 0.8704, 0.2079, 0.6396], ["Hf", 0.3264, 0.6684, 0.8833], ["Hf", 0.8167, 0.8035, 0.7815], ["O", 0.5674, 0.9522, 0.7377], ["O", 0.3267, 0.3263, 0.9135], ["N", 0.0188, 0.8272, 0.854], ["N", 0.3435, 0.6658, 0.6363], ["N", 0.4878, 0.8411, 0.8568], ["Mg", 0.0122, 0.1606, 0.6565], ["O", 0.2376, 0.4451, 0.8545], ["O", 0.7031, 0.6803, 0.7477], ["N", 0.3253, 0.6599, 0.962], ["O", 0.3396, 0.9812, 0.859], ["N", 0.9621, 0.4031, 0.8365], ["Hf", 0.1663, 0.8526, 0.8844], ["Hf", 0.3339, 0.8516, 0.8269], ["Mg", 0.1442, 0.8277, 0.7609], ["O", 0.8176, 0.48, 0.6849], ["O", 0.5028, 0.4884, 0.636], ["O", 0.1698, 0.8394, 0.9608], ["Hf", 0.8711, 0.6701, 0.7239], ["Hf", 0.4653, 0.8173, 0.771], ["O", 0.3269, 0.1302, 0.635], ["Mg", 0.6617, 0.1644, 0.9405], ["O", 0.7666, 0.4793, 0.7413]]}, "structure_after_r2scan": {"lattice_angstrom": [[9.567, 5.524, 0.0], [-9.567, 5.524, 0.0], [0.0, 0.0, 47.035]], "sites_fractional": [["Ga", 0.9981, 0.501, 0.5943], ["Ga", 0.1671, 0.8343, 0.596], ["Ga", 0.9989, 0.9981, 0.5972], ["Ga", 0.1641, 0.3286, 0.5976], ["Ga", 0.3376, 0.6667, 0.5956], ["Ga", 0.3313, 0.1632, 0.5956], ["Ga", 0.5008, 0.4971, 0.5953], ["Ga", 0.6664, 0.834, 0.597], ["Ga", 0.5, 0.9964, 0.5943], ["Ga", 0.6687, 0.3303, 0.5973], ["Ga", 0.8313, 0.6672, 0.5981], ["Ga", 0.8367, 0.1725, 0.5999], ["N", 0.1692, 0.6685, 0.5829], ["N", 0.3318, 0.9975, 0.5817], ["N", 0.1643, 0.1615, 0.5828], ["N", 0.3337, 0.4971, 0.5828], ["N", 0.5025, 0.8306, 0.5816], ["N", 0.5, 0.3299, 0.5831], ["N", 0.6665, 0.6674, 0.5833], ["N", 0.8344, 0.0033, 0.5849], ["N", 0.671, 0.1664, 0.5829], ["N", 0.8303, 0.502, 0.5829], ["N", 0.9977, 0.8312, 0.5838], ["N", 1.0, 0.3341, 0.583], ["Ga", 0.1674, 0.6673, 0.5412], ["Ga", 0.333, 0.9997, 0.5408], ["Ga", 0.1663, 0.166, 0.5415], ["Ga", 0.333, 0.4992, 0.5414], ["Ga", 0.5006, 0.8328, 0.5408], ["Ga", 0.5002, 0.3326, 0.5414], ["Ga", 0.6669, 0.6671, 0.5416], ["Ga", 0.8335, 0.0014, 0.5423], ["Ga", 0.6685, 0.1673, 0.5416], ["Ga", 0.8322, 0.5004, 0.5414], ["Ga", 0.9993, 0.833, 0.5417], ["Ga", 0.9997, 0.3325, 0.5417], ["N", 0.0, 0.5, 0.5277], ["N", 0.1667, 0.8333, 0.5277], ["N", 0.0, 0.0, 0.5277], ["N", 0.1667, 0.3333, 0.5277], ["N", 0.3333, 0.6667, 0.5277], ["N", 0.3333, 0.1667, 0.5277], ["N", 0.5, 0.5, 0.5277], ["N", 0.6667, 0.8333, 0.5277], ["N", 0.5, 0.0, 0.5277], ["N", 0.6667, 0.3333, 0.5277], ["N", 0.8333, 0.6667, 0.5277], ["N", 0.8333, 0.1667, 0.5277], ["Ga", 0.0, 0.5, 0.4861], ["Ga", 0.1667, 0.8333, 0.4861], ["Ga", 0.0, 0.0, 0.4861], ["Ga", 0.1667, 0.3333, 0.4861], ["Ga", 0.3333, 0.6667, 0.4861], ["Ga", 0.3333, 0.1667, 0.4861], ["Ga", 0.5, 0.5, 0.4861], ["Ga", 0.6667, 0.8333, 0.4861], ["Ga", 0.5, 0.0, 0.4861], ["Ga", 0.6667, 0.3333, 0.4861], ["Ga", 0.8333, 0.6667, 0.4861], ["Ga", 0.8333, 0.1667, 0.4861], ["N", 0.1667, 0.6667, 0.4725], ["N", 0.3333, 1.0, 0.4725], ["N", 0.1667, 0.1667, 0.4725], ["N", 0.3333, 0.5, 0.4725], ["N", 0.5, 0.8333, 0.4725], ["N", 0.5, 0.3333, 0.4725], ["N", 0.6667, 0.6667, 0.4725], ["N", 0.8333, 1.0, 0.4725], ["N", 0.6667, 0.1667, 0.4725], ["N", 0.8333, 0.5, 0.4725], ["N", 0.0, 0.8333, 0.4725], ["N", 1.0, 0.3333, 0.4725], ["Ga", 0.1667, 0.6667, 0.4309], ["Ga", 0.3333, 1.0, 0.4309], ["Ga", 0.1667, 0.1667, 0.4309], ["Ga", 0.3333, 0.5, 0.4309], ["Ga", 0.5, 0.8333, 0.4309], ["Ga", 0.5, 0.3333, 0.4309], ["Ga", 0.6667, 0.6667, 0.4309], ["Ga", 0.8333, 1.0, 0.4309], ["Ga", 0.6667, 0.1667, 0.4309], ["Ga", 0.8333, 0.5, 0.4309], ["Ga", 0.0, 0.8333, 0.4309], ["Ga", 1.0, 0.3333, 0.4309], ["N", 0.0, 0.5, 0.4173], ["N", 0.1667, 0.8333, 0.4173], ["N", 0.0, 0.0, 0.4173], ["N", 0.1667, 0.3333, 0.4173], ["N", 0.3333, 0.6667, 0.4173], ["N", 0.3333, 0.1667, 0.4173], ["N", 0.5, 0.5, 0.4173], ["N", 0.6667, 0.8333, 0.4173], ["N", 0.5, 0.0, 0.4173], ["N", 0.6667, 0.3333, 0.4173], ["N", 0.8333, 0.6667, 0.4173], ["N", 0.8333, 0.1667, 0.4173], ["Ga", 0.0, 0.5, 0.3757], ["Ga", 0.1667, 0.8333, 0.3757], ["Ga", 0.0, 0.0, 0.3757], ["Ga", 0.1667, 0.3333, 0.3757], ["Ga", 0.3333, 0.6667, 0.3757], ["Ga", 0.3333, 0.1667, 0.3757], ["Ga", 0.5, 0.5, 0.3757], ["Ga", 0.6667, 0.8333, 0.3757], ["Ga", 0.5, 0.0, 0.3757], ["Ga", 0.6667, 0.3333, 0.3757], ["Ga", 0.8333, 0.6667, 0.3757], ["Ga", 0.8333, 0.1667, 0.3757], ["N", 0.1667, 0.6667, 0.362], ["N", 0.3333, 1.0, 0.362], ["N", 0.1667, 0.1667, 0.362], ["N", 0.3333, 0.5, 0.362], ["N", 0.5, 0.8333, 0.362], ["N", 0.5, 0.3333, 0.362], ["N", 0.6667, 0.6667, 0.362], ["N", 0.8333, 1.0, 0.362], ["N", 0.6667, 0.1667, 0.362], ["N", 0.8333, 0.5, 0.362], ["N", 0.0, 0.8333, 0.362], ["N", 1.0, 0.3333, 0.362], ["H", 0.3333, 1.0, 0.3404], ["H", 0.1667, 0.1667, 0.3404], ["H", 0.3333, 0.5, 0.3404], ["H", 0.5, 0.8333, 0.3404], ["H", 0.6667, 0.6667, 0.3404], ["H", 0.6667, 0.1667, 0.3404], ["H", 0.8333, 0.5, 0.3404], ["H", 0.0, 0.8333, 0.3404], ["H", 1.0, 0.3333, 0.3404], ["Ga", 0.9996, 0.5014, 0.9998], ["Ga", 0.1665, 0.8346, 0.001], ["Ga", 0.9971, 0.0005, 0.0005], ["Ga", 0.1697, 0.3363, 0.0011], ["Ga", 0.3353, 0.6692, 0.0006], ["Ga", 0.3346, 0.167, 0.0007], ["Ga", 0.5003, 0.4988, 0.9996], ["Ga", 0.6665, 0.8364, 0.9987], ["Ga", 0.5006, 0.0003, 0.9999], ["Ga", 0.6663, 0.3332, 0.9989], ["Ga", 0.8324, 0.6669, 0.0002], ["Ga", 0.8335, 0.1678, 0.9991], ["N", 0.1645, 0.6667, 0.014], ["N", 0.3325, 0.0007, 0.0141], ["N", 0.1678, 0.1677, 0.0138], ["N", 0.3363, 0.5009, 0.0142], ["N", 0.5017, 0.8353, 0.014], ["N", 0.5017, 0.3335, 0.0133], ["N", 0.6658, 0.6674, 0.0126], ["N", 0.8324, 0.0027, 0.0139], ["N", 0.6693, 0.1702, 0.0133], ["N", 0.8321, 0.4995, 0.013], ["N", 0.9984, 0.8333, 0.0138], ["N", 0.001, 0.3353, 0.0129], ["Ga", 0.1663, 0.6665, 0.0552], ["Ga", 0.3335, 0.0001, 0.0553], ["Ga", 0.1668, 0.1666, 0.0552], ["Ga", 0.3341, 0.5003, 0.0553], ["Ga", 0.5007, 0.8339, 0.055], ["Ga", 0.5006, 0.3335, 0.055], ["Ga", 0.6663, 0.6672, 0.0546], ["Ga", 0.8328, 0.0004, 0.055], ["Ga", 0.6672, 0.1673, 0.0547], ["Ga", 0.833, 0.4997, 0.0548], ["Ga", 0.9999, 0.8334, 0.0552], ["Ga", 0.9997, 0.3333, 0.0548], ["N", 0.0, 0.5, 0.0688], ["N", 0.1667, 0.8333, 0.0688], ["N", 0.0, 0.0, 0.0688], ["N", 0.1667, 0.3333, 0.0688], ["N", 0.3333, 0.6667, 0.0688], ["N", 0.3333, 0.1667, 0.0688], ["N", 0.5, 0.5, 0.0688], ["N", 0.6667, 0.8333, 0.0688], ["N", 0.5, 0.0, 0.0688], ["N", 0.6667, 0.3333, 0.0688], ["N", 0.8333, 0.6667, 0.0688], ["N", 0.8333, 0.1667, 0.0688], ["Ga", 0.0, 0.5, 0.1104], ["Ga", 0.1667, 0.8333, 0.1104], ["Ga", 0.0, 0.0, 0.1104], ["Ga", 0.1667, 0.3333, 0.1104], ["Ga", 0.3333, 0.6667, 0.1104], ["Ga", 0.3333, 0.1667, 0.1104], ["Ga", 0.5, 0.5, 0.1104], ["Ga", 0.6667, 0.8333, 0.1104], ["Ga", 0.5, 0.0, 0.1104], ["Ga", 0.6667, 0.3333, 0.1104], ["Ga", 0.8333, 0.6667, 0.1104], ["Ga", 0.8333, 0.1667, 0.1104], ["N", 0.1667, 0.6667, 0.124], ["N", 0.3333, 1.0, 0.124], ["N", 0.1667, 0.1667, 0.124], ["N", 0.3333, 0.5, 0.124], ["N", 0.5, 0.8333, 0.124], ["N", 0.5, 0.3333, 0.124], ["N", 0.6667, 0.6667, 0.124], ["N", 0.8333, 1.0, 0.124], ["N", 0.6667, 0.1667, 0.124], ["N", 0.8333, 0.5, 0.124], ["N", 0.0, 0.8333, 0.124], ["N", 1.0, 0.3333, 0.124], ["Ga", 0.1667, 0.6667, 0.1657], ["Ga", 0.3333, 1.0, 0.1657], ["Ga", 0.1667, 0.1667, 0.1657], ["Ga", 0.3333, 0.5, 0.1657], ["Ga", 0.5, 0.8333, 0.1657], ["Ga", 0.5, 0.3333, 0.1657], ["Ga", 0.6667, 0.6667, 0.1657], ["Ga", 0.8333, 1.0, 0.1657], ["Ga", 0.6667, 0.1667, 0.1657], ["Ga", 0.8333, 0.5, 0.1657], ["Ga", 0.0, 0.8333, 0.1657], ["Ga", 1.0, 0.3333, 0.1657], ["N", 0.0, 0.5, 0.1793], ["N", 0.1667, 0.8333, 0.1793], ["N", 0.0, 0.0, 0.1793], ["N", 0.1667, 0.3333, 0.1793], ["N", 0.3333, 0.6667, 0.1793], ["N", 0.3333, 0.1667, 0.1793], ["N", 0.5, 0.5, 0.1793], ["N", 0.6667, 0.8333, 0.1793], ["N", 0.5, 0.0, 0.1793], ["N", 0.6667, 0.3333, 0.1793], ["N", 0.8333, 0.6667, 0.1793], ["N", 0.8333, 0.1667, 0.1793], ["Ga", 0.0, 0.5, 0.2209], ["Ga", 0.1667, 0.8333, 0.2209], ["Ga", 0.0, 0.0, 0.2209], ["Ga", 0.1667, 0.3333, 0.2209], ["Ga", 0.3333, 0.6667, 0.2209], ["Ga", 0.3333, 0.1667, 0.2209], ["Ga", 0.5, 0.5, 0.2209], ["Ga", 0.6667, 0.8333, 0.2209], ["Ga", 0.5, 0.0, 0.2209], ["Ga", 0.6667, 0.3333, 0.2209], ["Ga", 0.8333, 0.6667, 0.2209], ["Ga", 0.8333, 0.1667, 0.2209], ["N", 0.1667, 0.6667, 0.2345], ["N", 0.3333, 1.0, 0.2345], ["N", 0.1667, 0.1667, 0.2345], ["N", 0.3333, 0.5, 0.2345], ["N", 0.5, 0.8333, 0.2345], ["N", 0.5, 0.3333, 0.2345], ["N", 0.6667, 0.6667, 0.2345], ["N", 0.8333, 1.0, 0.2345], ["N", 0.6667, 0.1667, 0.2345], ["N", 0.8333, 0.5, 0.2345], ["N", 0.0, 0.8333, 0.2345], ["N", 1.0, 0.3333, 0.2345], ["H", 0.3333, 1.0, 0.2562], ["H", 0.1667, 0.1667, 0.2562], ["H", 0.3333, 0.5, 0.2562], ["H", 0.5, 0.8333, 0.2562], ["H", 0.6667, 0.6667, 0.2562], ["H", 0.6667, 0.1667, 0.2562], ["H", 0.8333, 0.5, 0.2562], ["H", 0.0, 0.8333, 0.2562], ["H", 1.0, 0.3333, 0.2562], ["Hf", 0.8002, 0.8276, 0.6667], ["N", 0.9714, 0.8485, 0.7508], ["O", 0.8431, 0.356, 0.9092], ["O", 0.0428, 0.6583, 0.7278], ["Hf", 0.5047, 0.8502, 0.6609], ["O", 0.6342, 0.826, 0.7861], ["O", 0.983, 0.8498, 0.69], ["O", 0.671, 0.0304, 0.9105], ["O", 0.5066, 0.1718, 0.731], ["O", 0.8117, 0.5136, 0.8487], ["Mg", 0.3399, 0.0001, 0.9416], ["Hf", 0.906, 0.377, 0.6642], ["N", 0.8528, 0.8704, 0.9078], ["N", 0.1805, 0.5077, 0.9124], ["Hf", 0.8382, 0.5129, 0.9315], ["O", 0.8333, 0.1774, 0.9591], ["Hf", 0.1864, 0.6084, 0.7195], ["O", 0.8895, 0.0263, 0.6872], ["Hf", 0.326, 0.4795, 0.6532], ["O", 0.5, 0.0236, 0.9625], ["O", 0.6676, 0.8384, 0.6372], ["O", 0.6331, 0.1697, 0.8602], ["O", 0.4504, 0.9586, 0.7946], ["Hf", 0.6889, 0.3272, 0.7163], ["O", 0.1771, 0.1975, 0.7413], ["Hf", 0.156, 0.1604, 0.9395], ["O", 0.0497, 0.143, 0.8604], ["O", 0.1474, 0.7842, 0.8015], ["O", 0.4919, 0.153, 0.9145], ["O", 0.6657, 0.3427, 0.958], ["Hf", 0.5343, 0.5952, 0.7221], ["O", 0.5357, 0.3271, 0.6881], ["Hf", 0.0714, 0.2829, 0.8317], ["O", 0.6359, 0.8295, 0.6925], ["Mg", 0.9954, 0.3401, 0.9363], ["Hf", 0.7371, 0.0319, 0.7128], ["O", 0.1762, 0.335, 0.9612], ["O", 0.3414, 0.0504, 0.6843], ["N", 0.3139, 0.8164, 0.9068], ["Hf", 0.3458, 0.2043, 0.7167], ["O", 0.8018, 0.672, 0.6381], ["N", 0.6703, 0.3258, 0.6378], ["O", 0.5339, 0.5898, 0.8226], ["Hf", 0.8095, 0.0001, 0.934], ["O", 0.809, 0.243, 0.704], ["O", 0.9935, 0.5234, 0.6332], ["Hf", 0.2526, 0.3917, 0.756], ["O", 0.6604, 0.4944, 0.9115], ["O", 0.3645, 0.6968, 0.807], ["N", 0.4945, 0.9832, 0.6333], ["Hf", 0.6647, 0.4857, 0.6585], ["O", 0.016, 0.1878, 0.9166], ["Hf", 0.1621, 0.9889, 0.6608], ["O", 0.4857, 0.4738, 0.9598], ["O", 0.8266, 0.9322, 0.8232], ["Hf", 0.9758, 0.8342, 0.9366], ["O", 0.1646, 0.9914, 0.9153], ["Hf", 0.1766, 0.6719, 0.9379], ["Mg", 0.3424, 0.5209, 0.8197], ["Hf", 0.6078, 0.7936, 0.8304], ["O", 0.4364, 0.3992, 0.7387], ["O", 0.2088, 0.3629, 0.7967], ["O", 0.1673, 0.1379, 0.6882], ["O", 0.8438, 0.6631, 0.9605], ["Hf", 0.8053, 0.3433, 0.8657], ["O", 0.3841, 0.5002, 0.6926], ["Hf", 0.5131, 0.0075, 0.884], ["O", 0.7089, 0.7411, 0.8607], ["O", 0.1168, 0.4314, 0.7409], ["N", 0.102, 0.4985, 0.681], ["O", 0.7061, 0.6412, 0.6918], ["Hf", 0.1806, 0.6704, 0.6551], ["O", 0.3345, 0.172, 0.9602], ["Hf", 0.0236, 0.0143, 0.7235], ["O", 0.9935, 0.9838, 0.6383], ["Mg", 0.6937, 0.5838, 0.8352], ["O", 0.5698, 0.0372, 0.6859], ["O", 0.294, 0.795, 0.7463], ["O", 0.1521, 0.8279, 0.6367], ["Mg", 0.6617, 0.6791, 0.9008], ["O", 0.859, 0.0157, 0.7429], ["O", 0.8401, 0.6925, 0.805], ["Hf", 0.9089, 0.9282, 0.8634], ["N", 0.9937, 0.0027, 0.9605], ["Hf", 0.9928, 0.6812, 0.8302], ["O", 0.4635, 0.6313, 0.9038], ["O", 0.2412, 0.0037, 0.7327], ["Hf", 0.3971, 0.9549, 0.7174], ["N", 0.1729, 0.3139, 0.6366], ["O", 0.99, 0.5006, 0.9591], ["O", 0.1649, 0.6927, 0.8549], ["Hf", 0.3469, 0.52, 0.9384], ["N", 0.006, 0.6858, 0.9129], ["Mg", 0.163, 0.3201, 0.8892], ["O", 0.6852, 0.857, 0.9604], ["N", 0.3193, 0.7807, 0.6881], ["Hf", 0.5052, 0.1406, 0.6551], ["Hf", 0.4977, 0.3279, 0.9314], ["O", 0.3938, 0.6183, 0.7458], ["O", 0.8717, 0.2074, 0.6398], ["Hf", 0.3139, 0.6551, 0.8819], ["Hf", 0.8177, 0.8244, 0.7793], ["O", 0.5659, 0.9508, 0.7378], ["O", 0.3211, 0.3212, 0.9136], ["N", 0.0196, 0.8383, 0.8546], ["N", 0.3449, 0.6651, 0.6365], ["N", 0.4795, 0.8339, 0.8565], ["Mg", 0.0152, 0.161, 0.6574], ["O", 0.2318, 0.4421, 0.8542], ["O", 0.7027, 0.6868, 0.7477], ["N", 0.321, 0.6547, 0.9617], ["O", 0.3354, 0.979, 0.8591], ["N", 0.9386, 0.3386, 0.8393], ["Hf", 0.1642, 0.852, 0.8849], ["Hf", 0.3306, 0.8526, 0.8266], ["Mg", 0.1441, 0.8317, 0.7602], ["O", 0.8158, 0.4783, 0.685], ["O", 0.5023, 0.4899, 0.636], ["O", 0.1666, 0.8355, 0.9612], ["Hf", 0.8707, 0.672, 0.7239], ["Hf", 0.4597, 0.8158, 0.7714], ["O", 0.3273, 0.1292, 0.6349], ["Mg", 0.6565, 0.1619, 0.9402], ["O", 0.7607, 0.4812, 0.7414]]}, "definitions": "The barrier for holes is the channel's valence edge less the insulator's, and that for electrons is the insulator's conduction edge less the channel's. By our own rule, the glass's valence edge passes over one filled level for every 20 anions, which in oxides usually puts it 0.2 to 0.7 eV under the highest, and with nitrogen can put it further. Its conduction edge passes over up to as many empty levels that are spread over fewer than ten atoms.", "run_times": ["r²SCAN and HSE06 on the channel's crystal (4 atoms): 11 s on 16 vCPUs (Intel Xeon).", "melt, quench and vibrations of the glass with PET-MAD, 6 runs (105 atoms): 2,338 to 2,415 s each on 4 vCPUs (AMD EPYC).", "r²SCAN relaxation of the glass in the DFT code, 6 runs (105 atoms): 287 to 803 s each on 16 vCPUs (Intel Xeon).", "levels of the glass in the DFT code, once with HSE06 and twice with dielectric-dependent PBE0, 6 runs (105 atoms): 894 to 1,557 s each on 16 vCPUs (Intel Xeon).", "melt and quench of the insulator on the channel with PET-MAD, 10 runs (292 atoms): 609 to 1,694 s each on 16 vCPUs (AMD EPYC, Intel Xeon).", "r²SCAN relaxation of the stack in the DFT code, 10 runs (382 atoms): 491 to 1,454 s each on 16 vCPUs (Intel Xeon)."]}